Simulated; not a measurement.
{"formula": "La2NiC4", "space_group": "Ibam", "property": "electric field gradients and quadrupole couplings", "method": {"name": "r²SCAN", "program": "our DFT code", "known_error": "In our tests on 74 crystals, 83 quadrupole couplings of various elements lay typically 10% from the measured ones, and within 25% four times in five, though small ones can be far off."}, "notes": ["The gradients are for atoms at rest. Vzz is the tensor's principal value of largest size. A coupling is the size of eQVzz/h, for the isotope's tabulated quadrupole moment Q (Stone, IAEA, INDC(NDS)-0833, 2021). A site's number counts its element's sites in the structure's order.", "The gradient at Ni is less sure than the known error says. In our repeats of gradients over 0.3 × 10²¹ V/m² that passed our other checks, our DFT code's and VASP's sizes differed by over a quarter at 17 of 48 sites of Ni and 12 of 44 of Ir, against 4% of all others."], "caution": "Some of these results are doubtful; see the notes after them.", "structure": {"cell": {"a": 7.441, "b": 10.733, "c": 5.349}, "sites": [["La", "8j", 0.1799, 0.3572, 0], ["Ni", "4a", 0, 0, 0.25], ["C", "8j", 0.1643, 0.619, 0], ["C", "8j", 0.1657, 0.0812, 0]], "relaxed_in": "r²SCAN", "starting_structure": "a calculated one from the Alexandria database"}, "values": {"sites": {"La": {"Vzz_1e21_V_per_m2": -2.81, "asymmetry": 0.74, "Vzz_axis": "along a (towards a neighbouring C)", "isotope": "139La", "quadrupole_coupling_size_MHz": 14.0, "highest_NQR_line_MHz": 2.82}, "Ni": {"Vzz_1e21_V_per_m2": -0.87, "asymmetry": 0.62, "isotope": "61Ni", "quadrupole_coupling_size_MHz": 3.42, "highest_NQR_line_MHz": 1.81}, "C1": {"Vzz_1e21_V_per_m2": -3.9, "asymmetry": 0.12}, "C2": {"Vzz_1e21_V_per_m2": -4.25, "asymmetry": 0.14}}}, "ground_state": {"method": "r²SCAN", "program": "our DFT code", "energy_above_hull_meV_per_atom": 68, "magnetic_order": "none"}, "notes_on_the_results": {"notes": ["At Ni, C1 and C2, a coarser mesh of k-points may change the gradient by up to a quarter, or by 0.04 × 10²¹ V/m² where it is small."]}, "run_times": {"this_property": ["Our DFT code, r²SCAN single point with electric field gradients, 2 runs (14 atoms): 12 s (540 k-points) and 15 s (864 k-points) on 16 vCPUs (AMD EPYC)."]}}